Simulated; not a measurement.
{"formula": "Cu3In2GaSe6", "space_group": "C2", "property": "point defect", "of": {"defect": "In on Ga's site"}, "method": {"name": "HSE06 supercell at one k-point, with the atoms held where r²SCAN left them after a search in PBEsol, and corrected for its size", "program": "VASP 6.6.1, with our DFT code for the band gap and the permittivities, and pydefect 0.10.1 for the correction"}, "notes": ["Charges from +2 to −2 were calculated, in a supercell of 72 atoms whose images lie 11.5 Å apart. There, at one mean-value k-point, away from Γ, VASP relaxed 13 defect structures with PBEsol, and then, with r²SCAN, the best at each charge that the defect held. A relaxation stops, often at its first step in the second functional, once it is predicted to gain under 4 meV more in the first or 8 meV in the second, and that gain is counted. One that runs out of steps may have up to 50 meV left. The size correction (after Kumagai and Oba) uses a static permittivity of 11.7 to 12.3 by axis, from our DFT code's perturbation theory with r²SCAN. That functional gives this crystal a direct gap of only 0.20 eV, so the permittivity is a rough one, from a coarse k-mesh that avoids the points of high symmetry.", "VASP then ran HSE06 on one of the defect's structures and on the perfect cell, with the atoms held. Those are the states that were stable in r²SCAN or might become so, and the hybrid hasn't tested any other charge. The valence-band top is the perfect cell's highest level, moved by r²SCAN's step from its k-point to the true top, and the gap of 1.0 eV is HSE06's by our DFT code.", "An electron that might trap itself beside it wasn't sought. Only the nearest neighbours are listed, so longer bonds may be left out.", "The remaining notes are on the crystal's structure and ground state.", "r²SCAN puts Cu's and Ag's filled d levels too high, so such a compound's gap is typically 0.6 to 1.1 eV too narrow, and can close."], "structure": {"cell": {"a": 8.107, "b": 11.491, "c": 12.828, "beta": 108.41}, "sites": [["Cu", "2a", 0, 0, 0], ["Cu", "2b", 0, 0.2508, 0.5], ["Cu", "4c", 0.1661, 0.502, 0.3288], ["Cu", "4c", 0.1717, 0.7517, 0.8412], ["In", "2a", 0, 0.501, 0], ["In", "2b", 0, 0.7516, 0.5], ["In", "4c", 0.1656, 1.0014, 0.3295], ["Ga", "4c", 0.1659, 0.2509, 0.8318], ["Se", "4c", 0.0745, 0.6287, 0.6802], ["Se", "4c", 0.0765, 0.8686, 0.1552], ["Se", "4c", 0.089, 0.3692, 0.1752], ["Se", "4c", 0.0968, 0.1321, 0.6652], ["Se", "4c", 0.2306, 0.3798, 0.4897], ["Se", "4c", 0.2326, 0.1303, -0.0034]], "relaxed_in": "r²SCAN", "starting_structure": "a calculated one from the Materials Project"}, "values": {"host_band_gap_eV": 0.95, "stable_charges": [0], "transition_levels": []}, "ground_state": {"method": "r²SCAN", "program": "our DFT code", "energy_above_hull_meV_per_atom": 4, "magnetic_order": "none"}, "notes_on_the_results": {"notes": ["The defect is neutral at every Fermi level, with no level found in the gap. No positive state was found to be stable in the gap. No negative state was found to be stable in the gap.", "Counting from the valence-band top, the study from r²SCAN's energies, in the same gap, has no level in the gap.", "At a charge of 0, it has 4 Se at 2.61 Å, where Ga had 4 Se at 2.45 Å."], "on_the_method": {"known_error": "This sort of defect wasn't checked systematically, but donors' levels deeper than 0.1 eV were 0.3 eV from measured ones on average, and anion vacancies' 0.5 eV."}}, "run_times": {"this_property": ["Our DFT code, r²SCAN single point (24 atoms, 18 k-points): 31 s on 4 vCPUs (AMD EPYC).", "Our DFT code, HSE06 single point, 2 runs (24 atoms, 30 k-points): 5.0 to 5.2 min each on 32 vCPUs (AMD EPYC).", "Our DFT code, HSE06 single point with band energies (24 atoms, 30 k-points, bands at 5 k-points): 8.4 min on 32 vCPUs (AMD EPYC).", "Our DFT code, r²SCAN single point with band energies (24 atoms, 45 k-points, bands at 4 k-points): 22 s on 16 vCPUs (AMD EPYC).", "Our DFT code, r²SCAN DFPT permittivity and Born charges with their ground state (24 atoms, 18 k-points): 20 min on 16 vCPUs (AMD EPYC).", "Our DFT code, r²SCAN DFPT Γ-point phonons with their ground state (24 atoms, 18 k-points): 3.8 min on 16 vCPUs (AMD EPYC).", "pydefect, finite-size charge corrections, 11 runs: 3 to 4 s each on 4 vCPUs (AMD EPYC), summing to 35 s.", "Its runs, timed or not, include those on the perfect crystal, and the semilocal search for the defect's structures."]}}